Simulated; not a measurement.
{"formula": "HfTi2AlN", "space_group": "P4/mmm", "property": "orbital make-up of the electronic states", "method": {"name": "r²SCAN, with Löwdin's projections of the states", "program": "our DFT code", "known_error": "In our tests on 61 crystals, our DFT code and VASP agreed within 0.05 eV on a centre and 1 point on a share nine times in ten, but another choice of orbitals often changes a share by 10 to 60% of itself, and typically moves a centre by 0.1 eV, or by 0.3 for an early metal's d and 0.7 for a metal's p."}, "notes": ["Our DFT code projects the states on free atoms' orbitals, made orthogonal by Löwdin's method, and our own script averages over energy, so counts and shares are approximate.", "A shell's centre is the mean energy of the middle 80% of its filled states, over all its element's atoms, and its marks are the means around their 10% and 90% points. Its count includes its share of the bonds, so a formally empty shell has one too.", "What a shell has below the lowest energy that is counted, as in the 2s bands of N, O and F, is left out, so its count can be short.", "Energies are from the Fermi level, and states are counted down to −12 eV. A shell may have gaps between its marks, so its centre is a mean and needn't be a level. Weight in a distant band can pull a mark far out, and the centre too.", "Densities of states are of both spins, and are converged to about 5%, except beside narrow peaks and in dips. Those at the Fermi level are averaged over about 0.1 eV, so beside a steep edge they take in its tail.", "The rest of the states lies in shells that aren't named, such as most elements' outer s, or in no orbital, as between the atoms. Most metals' empty p shells aren't projected on, so their neighbours' counts and shares take in part of that weight.", "These states are calculated without spin–orbit coupling, which would split Hf 5d."], "caution": "The crystal's structure or ground state is in some doubt; see the notes after the results.", "values": {"filled_shells": {"Hf 5d": {"electrons_per_atom": 3.1, "centre_eV": -2.53, "lower_mark_eV": -6.0, "upper_mark_eV": -0.4}, "Ti 3d": {"electrons_per_atom": 2.8, "centre_eV": -2.05, "lower_mark_eV": -5.8, "upper_mark_eV": -0.3}, "Al 3p": {"electrons_per_atom": 2.5, "centre_eV": -2.64, "lower_mark_eV": -5.0, "upper_mark_eV": -1.7}, "N 2p": {"electrons_per_atom": 4.1, "centre_eV": -5.54, "lower_mark_eV": -7.0, "upper_mark_eV": -4.1}}, "states_at_the_fermi_level_per_eV_per_atom": 0.53, "mean_states_per_eV_per_atom_in_ranges_from_the_fermi_level": {"−1.5 to 0 eV": 0.51, "−0.3 to 0 eV": 0.6, "0 to 0.3 eV": 0.61, "0 to 1.5 eV": 0.82}, "shares_at_the_fermi_level_percent": {"Ti 3d": 69, "Hf 5d": 18, "Al 3p": 4, "N 2p": 2, "the rest": 8}, "states_at_the_fermi_level_per_eV_per_atom_of_its_element": {"Hf 5d": 0.47, "Ti 3d": 0.92, "Al 3p": 0.11, "N 2p": 0.051}}, "structure": {"cell": {"a": 4.08, "c": 4.482}, "sites": [["Hf", "1a", 0, 0, 0], ["Ti", "2e", 0, 0.5, 0.5], ["Al", "1c", 0.5, 0.5, 0], ["N", "1b", 0, 0, 0.5]], "relaxed_in": "r²SCAN", "starting_structure": "a calculated one from the Alexandria database"}, "ground_state": {"method": "r²SCAN", "program": "our DFT code", "energy_above_hull_meV_per_atom": 77, "magnetic_order": "antiferromagnetic"}, "notes_on_the_results": {"notes": ["Within 1.5 eV of the Fermi level the density of states, per eV and atom and averaged over about 0.1 eV, is highest (0.98) at +1.00 eV. Within 1.5 eV of the Fermi level it is lowest (0.28) at −1.40 eV.", "The remaining notes are on the crystal's structure and ground state.", "Only some starts reach its moments, and DFT often gives such a metal moments that the real one lacks, so this one's may not be real."]}, "run_times": {"this_property": ["Our DFT code, r²SCAN single point with density of states (10 atoms, 288 k-points, 2,160-point k-mesh for the density of states, spin-polarised): 59 s on 16 vCPUs (AMD EPYC)."]}}